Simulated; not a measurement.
{"formula": "HfNb4Mn5", "space_group": "P4/mmm", "property": "plasma frequency and Fermi velocity", "method": {"name": "r²SCAN", "program": "The DFT code and BoltzTraP2 26.3.1", "known_error": "In our tests on 28 metals, its plasma frequencies missed the measured ones by 13% in the median and were mostly too high, most of all in the magnets Fe and FeSn, at 1.7 and 2.6 times the measured."}, "notes": ["BoltzTraP2 interpolated the bands from 891 irreducible k-points. The sums over the Fermi surface are at 300 K, without spin–orbit coupling. The plasma frequency is Drude's, unscreened. All electrons are taken to have one mean free path λ, which isn't calculated. Correlations that make electrons heavier are left out."], "values": {"plasma_frequency_eV": 4.51, "rms_fermi_velocity_1e5_m_per_s": 5.97, "resistivity_times_mean_free_path_1e-16_ohm_m2": 15.6, "lowest_plasma_frequency_eV": 4.02, "highest_plasma_frequency_eV": 4.74, "resistivity_times_mean_free_path_along_best_axis_1e-16_ohm_m2": 14.6, "resistivity_times_mean_free_path_along_worst_axis_1e-16_ohm_m2": 17.9}, "structure": {"cell": {"a": 3.065, "c": 15.369}, "sites": [["Hf", "1a", 0, 0, 0], ["Nb", "2g", 0, 0, 0.2014], ["Nb", "2g", 0, 0, 0.4005], ["Mn", "1d", 0.5, 0.5, 0.5], ["Mn", "2h", 0.5, 0.5, 0.1077], ["Mn", "2h", 0.5, 0.5, 0.3033]], "relaxed_in": "r²SCAN", "starting_structure": "a calculated one from the Alexandria database"}, "ground_state": {"method": "r²SCAN", "program": "dft", "energy_above_hull_meV_per_atom": 94, "magnetic_order": "none"}, "notes_on_the_results": {"notes": ["The plasma frequency is 4.74 eV in the ab plane and 4.02 along c, with a root mean square of 4.51. On their own k-mesh, these sums have 0.32 states per eV and atom at the Fermi level.", "The resistivity times λ is 14.6 × 10⁻¹⁶ Ω m² in the ab plane and 17.9 along c, with a harmonic mean of 15.6."]}, "run_times": {"this_property": ["r²SCAN single point with band energies (10 atoms, 324 k-points, bands at 63 k-points): 9 s on 4 vCPUs (AMD EPYC).", "r²SCAN single point with band energies, 6 runs (10 atoms, 324 k-points): from 9 s (bands at 144 k-points) to 19 s (bands at 891 k-points) on 16 vCPUs (AMD EPYC), summing to 93 s.", "BoltzTraP2, band interpolation and Boltzmann transport, 4 runs (10 atoms, 8 bands): from 5 s (63 irreducible k-points) to 13 s (891 irreducible k-points) on 4 vCPUs (AMD EPYC), summing to 30 s.", "Together these used 27 vCPU-minutes."]}}